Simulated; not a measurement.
{"formula": "BaCdPuO5", "space_group": "C2/c", "property": "relaxed structure and formation energy", "method": {"name": "r²SCAN+U (U = 1 eV on Pu)", "program": "dft", "known_error": "On 18 oxides and halides of Np and Pu in our tests, each left out of the fit of its elements' energies, it missed measured formation enthalpies by 0.04 eV per atom on average, but, partly against estimated enthalpies, it put some halides 0.05 to 0.27 too low."}, "notes": ["A learned potential took the relaxation's first steps, and DFT finished it. No distortion of lower symmetry was looked for, except any that an order of spins or orbitals brings, so the crystal may be unstable against one.", "The values with spin–orbit coupling rest on a further run, with no atom moved and the spins started along c. All the others leave it out.", "The hull is built from a list of measured and predicted phases of these elements, in the same method. Most of those were relaxed by a learned potential and then loosely by DFT, which in a few left the potential's cell as it was.", "The energies of the metals with a U, and of O₂, F₂ and Cl₂, each have a shift that is fitted to measured formation enthalpies.", "The density takes Pu's mass number as 244.", "A label such as O1 counts that element's sites, in the structure's order.", "The formation energy is relative to bcc Ba, hcp Cd, Pu's fitted energy and O₂'s fitted energy.", "Our list of phases has no other structure of this formula, so none was compared.", "The moments on plutonium are the spins alone, without the orbital moment, which opposes the spin and is usually as large or larger. The real moments on plutonium, and their order, may be quite different, or they may vanish.", "Plutonium has no stable isotope, so this crystal is radioactive.", "Its gap is called direct or indirect in the zone of the magnetic cell, which is twice as large as the crystal's primitive cell and folds its bands.", "The formation energy isn't corrected for spin–orbit coupling.", "In our tests on NpO₂ and PuO₂, the gap in r²SCAN+U was 0.9 to 1.4 eV too narrow (against the measured gaps in McCleskey et al., J. Appl. Phys. 113, 013515, 2013).", "With spin–orbit coupling a gap in r²SCAN+U is usually too narrow, so it needn't be nearer the real one than the gap without.", "r²SCAN+U can choose the wrong magnetic order, or give one to a crystal that really has none."], "caution": "Some of these results are doubtful; see the notes after them.", "structure": {"cell": {"a": 7.641, "b": 10.099, "c": 8.22, "beta": 116.87}, "sites": [["Ba", "4e", 0, 0.0681, 0.25], ["Cd", "4e", 0, 0.4547, 0.25], ["Pu", "4c", 0.25, 0.25, 0], ["O", "4e", 0, 0.8002, 0.25], ["O", "8f", 0.0753, 0.2964, 0.1056], ["O", "8f", 0.2331, 0.0517, 0.0758]], "relaxed_in": "r²SCAN+U (U = 1 eV on Pu)", "before_relaxation": {"source": "a calculated one from the Alexandria database", "space_group": "C2/c", "cell": {"a": 7.762, "b": 10.235, "c": 8.281, "beta": 117.46}, "sites": [["Ba", "4e", 0, 0.069, 0.25], ["Cd", "4e", 0, 0.4526, 0.25], ["Pu", "4c", 0.25, 0.25, 0], ["O", "4e", 0, 0.7964, 0.25], ["O", "8f", 0.0767, 0.2956, 0.1072], ["O", "8f", 0.2338, 0.0532, 0.0733]]}}, "values": {"formation_energy_eV_per_atom": -2.482, "energy_above_hull_meV_per_atom": 98, "band_gap_eV": 1.41, "gap_is_direct": false, "least_direct_gap_eV": 1.45, "density_g_per_cm3": 6.74, "volume_Å3_per_atom": 17.68, "magnetic_order": "antiferromagnetic", "kind_of_order_is_decided_in_this_method": true, "net_moment_μB_per_formula_unit": 0.0, "band_gap_with_spin_orbit_eV": 1.1, "dimensions_of_bonding": 3, "is_polar": false, "nearest_neighbours_Å": {"Pu–O": 1.95, "Cd–O": 2.13, "Ba–O": 2.71}, "neighbours": {"Ba": "7 O at 2.71 to 2.77 Å", "Cd": "4 O (2 at 2.13 and 2 at 2.22 Å) [CdO₄, with angles of 88, 107, 112 and 125°]", "Pu": "6 O (2 at 1.95, 2 at 2.12 and 2 at 2.14 Å) [PuO₆ octahedron, angles 85 to 95°]", "O1": "2 Pu at 2.14 Å (153° apart) and 1 Ba at 2.71 Å", "O2": "1 Pu at 1.95 Å, 1 Cd at 2.22 Å and 1 Ba at 2.77 Å", "O3": "1 Pu at 2.12 Å, 1 Cd at 2.13 Å and 2 Ba at 2.74 and 2.75 Å"}, "shortest_distances_of_other_pairs_Å": {"Cd–Pu": 3.64, "Ba–Pu": 3.83, "Ba–Cd": 3.9}, "lowest_mixture_of_other_formulas": [{"formula": "BaPuO4", "space_group": "Pbcm", "share_of_atoms": 0.75, "formation_energy_eV_per_atom": -2.996, "structure_is_by_analogy": true}, {"formula": "CdO", "space_group": "Fm-3m", "share_of_atoms": 0.25, "formation_energy_eV_per_atom": -1.331, "structure_is_from": "the Materials Project"}], "energy_above_that_mixture_meV_per_atom": 98}, "notes_on_the_results": {"notes": ["Through its 7 O, Ba shares edges with 2 Ba, 1 Cd and 4 Pu, and corners with 4 Cd. Through its 4 O, Cd shares an edge with 1 Ba, and corners with 4 Ba and 4 Pu. Through its 6 O, Pu shares edges with 4 Ba, and corners with 4 Cd and 2 Pu (Pu–O–Pu 153°).", "Occupations of the f shells' natural orbitals, out of 1 for each spin, with U = 1 eV on Pu: Pu, majority 0.99, 0.98, 0.55, 0.40, 0.30, 0.23, 0.20 and minority 0.33, 0.24, 0.23, 0.15, 0.14, 0.08, 0.00. These 5f orbitals are found without spin–orbit coupling, which would mix them, so the real states are combinations of them.", "The electrons with a U may settle in several states, and this is the lowest that a search found in this cell.", "Its band edges weren't searched for again with spin–orbit coupling, so its gap with that may be too wide."]}, "run_times": {"relaxation_and_ground_state": ["The learned potential PET-OMat, first guess at the structure, which DFT may not use (16 atoms): 14 s on 4 vCPUs (Intel Xeon).", "r²SCAN+U single point, 12 runs: from 13 s (16 atoms, 24 k-points, light settings) to 2.2 min (32 atoms, 12 k-points, spin-polarised, light settings) on 4 vCPUs (Intel Xeon), summing to 15 min.", "r²SCAN+U single point, 8 runs (spin-polarised): from 25 s (32 atoms, 12 k-points, light settings) to 2.6 min (32 atoms, 90 k-points) on 16 vCPUs (Intel Xeon), summing to 8.4 min.", "r²SCAN+U search for the lowest filling of the orbitals, 2 runs (spin-polarised, light settings): 85 s (16 atoms, 12 k-points) and 1.7 min (32 atoms, 6 k-points) on 4 vCPUs (Intel Xeon).", "r²SCAN+U relaxation (16 atoms, 36 k-points, spin-polarised, 9 steps): 2.1 min on 16 vCPUs (Intel Xeon).", "r²SCAN+U single point with band energies, 3 runs (32 atoms, spin-polarised): from 49 s (12 k-points, bands at 13 k-points) to 9.8 min (90 k-points, bands at 110 k-points) on 16 vCPUs (Intel Xeon), summing to 15 min.", "r²SCAN+U+SOC single point with band energies (32 atoms, 12 k-points, bands at 13 k-points): 29 min on 16 vCPUs (Intel Xeon).", "Together these used 16 vCPU-hours."]}}